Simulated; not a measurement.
{"formula": "La2IrSn2", "space_group": "C2/m", "property": "Bader charges", "method": {"name": "r²SCAN, with Bader's analysis of the density", "program": "our DFT code", "known_error": "In our tests on over 100 crystals, our DFT code's and VASP's mean charges of an element differed by 0.01 e in the median, and by about 0.3 e at most, in perchlorates, where our DFT code's match a calculation with all the electrons."}, "notes": ["Sites are numbered by element in the order of the structure's list, and are given only where an element's atoms differ by 0.05 e or more.", "A Bader charge is not an oxidation state: in a salt it's usually smaller, and in an alloy it also counts how the atoms share the space.", "Our own script averages the atoms' charges, and gives any maximum of the density on a bond between two like atoms of a non-metal or metalloid to those atoms.", "Electrons between the atoms, as in an electride, count as an atom's unless the density has a maximum there.", "The values leave out spin–orbit coupling."], "structure": {"cell": {"a": 12.049, "b": 4.262, "c": 12.606, "beta": 118.66}, "sites": [["La", "4i", 0.0855, 0, 0.3819], ["La", "4i", 0.2805, 0, 0.8559], ["Ir", "4i", 0.4294, 0, 0.2068], ["Sn", "4i", 0.0343, 0, 0.9075], ["Sn", "4i", 0.3711, 0, 0.3882]], "relaxed_in": "r²SCAN", "starting_structure": "a guess, made by putting other elements into a known structure and scaling its cell"}, "values": {"mean_charges_e": {"La": 1.48, "Ir": -1.53, "Sn": -0.71}, "charges_of_unlike_sites_e": {"La1": 1.43, "La2": 1.53, "Sn1": -0.54, "Sn2": -0.89}, "mean_basin_volumes_Å3": {"La": 24.4, "Ir": 28.8, "Sn": 32.2}}, "ground_state": {"method": "r²SCAN", "program": "our DFT code", "energy_above_hull_meV_per_atom": 50, "magnetic_order": "none"}, "notes_on_the_results": {"notes": ["The remaining notes are on the crystal's structure and ground state.", "Another structure of this formula, one from Alexandria in space group C2/m too but with its atoms arranged differently, lies 31 meV per atom below the crystal."]}, "run_times": {"this_property": ["Our DFT code, r²SCAN single point with Bader charges (10 atoms, 320 k-points): 16 s on 16 vCPUs (AMD EPYC)."]}}